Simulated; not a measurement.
{"formula": "BaCaTi2O6", "space_group": "Amm2", "property": "orbital make-up of the electronic states", "method": {"name": "r²SCAN, with Löwdin's projections of the states", "program": "our DFT code", "known_error": "In our tests on 61 crystals, our DFT code and VASP agreed within 0.05 eV on a centre and 1 point on a share nine times in ten, but another choice of orbitals often changes a share by 10 to 60% of itself, and typically moves a centre by 0.1 eV, or by 0.3 for an early metal's d and 0.7 for a metal's p."}, "notes": ["Our DFT code projects the states on free atoms' orbitals, made orthogonal by Löwdin's method, and our own script averages over energy, so counts and shares are approximate.", "A shell's centre is the mean energy of the middle 80% of its filled states, over all its element's atoms, and its marks are the means around their 10% and 90% points. Its count includes its share of the bonds, so a formally empty shell has one too.", "What a shell has below the lowest energy that is counted, as in the 2s bands of N, O and F, is left out, so its count can be short.", "Energies are from the valence-band top, and states are counted down to −12 eV, or −17 for Ba 5p. A shell may have gaps between its marks, so its centre is a mean and needn't be a level. Weight in a distant band can pull a mark far out, and the centre too.", "The shares of the highest filled and the lowest empty state are means over any states that are degenerate with them. Those within 0.3 eV can differ, since a flatter band nearby can outweigh that state.", "The rest of the states lies in shells that aren't named, such as most elements' outer s, or in no orbital, as between the atoms. Most metals' empty p shells aren't projected on, so their neighbours' counts and shares take in part of that weight.", "The empty d shells of Ba and Ca are projected on for the shares, and not for the counts.", "The d shells of Ba and Ca are wide enough to take in part of the neighbours' states, so their weight in the filled states can be too high.", "These states are calculated without spin–orbit coupling, which would split Ba 5p.", "The remaining notes are on the crystal's structure and ground state.", "The gap in r²SCAN is typically 20 to 30% too narrow, by our tests."], "values": {"filled_shells": {"Ba 5p": {"electrons_per_atom": 5.9, "centre_eV": -10.53, "lower_mark_eV": -10.8, "upper_mark_eV": -8.6}, "Ti 3d": {"electrons_per_atom": 2.0, "centre_eV": -3.29, "lower_mark_eV": -4.2, "upper_mark_eV": -1.9}, "O 2p": {"electrons_per_atom": 5.1, "centre_eV": -2.43, "lower_mark_eV": -4.0, "upper_mark_eV": -0.9}}, "shares_within_0.3_eV_of_the_valence_band_top_percent": {"O 2p": 96, "Ca 3d": 1, "Ba 5d": 1, "the rest": 1}, "shares_within_0.3_eV_of_the_conduction_band_bottom_percent": {"Ti 3d": 94, "O 2p": 4, "Ba 5d": 1, "Ca 3d": 1, "the rest": 1}, "shares_of_the_highest_filled_state_percent": {"O 2p": 98, "Ca 3d": 1, "the rest": 1}, "shares_of_the_lowest_empty_state_percent": {"Ti 3d": 95, "Ba 5d": 2, "O 2p": 1, "Ca 3d": 1}}, "structure": {"cell": {"a": 3.828, "b": 7.652, "c": 8.689}, "sites": [["Ba", "2a", 0, 0, 0], ["Ca", "2a", 0, 0, 0.4378], ["Ti", "4e", 0.5, 0.2386, 0.7302], ["O", "2b", 0.5, 0, 0.2481], ["O", "2b", 0.5, 0, 0.7929], ["O", "4d", 0, 0.2444, 0.271], ["O", "4e", 0.5, 0.213, 0.5264]], "relaxed_in": "r²SCAN", "starting_structure": "a calculated one, made by putting other elements into a structure from the Materials Project or the Crystallography Open Database and relaxing it with the learned potential PET-OMat"}, "ground_state": {"method": "r²SCAN", "program": "our DFT code", "energy_above_hull_meV_per_atom": 31, "magnetic_order": "none"}, "notes_on_the_results": {"notes": ["The highest energy at which Ba 5p holds most of the states is −10.18 eV, and the next band begins 5.50 eV above that."]}, "run_times": {"this_property": ["Our DFT code, r²SCAN single point with density of states, 2 runs (10 atoms, 175 k-points, 1,500-point k-mesh for the density of states): 18 to 22 s each on 16 vCPUs (AMD EPYC).", "Of these, the runs added for the analysis of the shells (methods run: r²SCAN) used 5.9 vCPU-minutes.", "Of these, the runs added for the analysis of the band edges (methods run: r²SCAN) used 4.8 vCPU-minutes.", "A calculation may also rest on runs that weren't added for it."]}}